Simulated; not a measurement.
{"formula": "AgSn5Te6", "space_group": "C2/m", "property": "relaxed structure and formation energy", "method": {"name": "r²SCAN+rVV10", "program": "our DFT code"}, "notes": ["A learned potential took the relaxation's first steps, and DFT finished it. No distortion of lower symmetry was looked for, except any that an order of spins or orbitals brings, so the crystal may be unstable against one.", "The values with spin–orbit coupling rest on a further run, with no atom moved. All the others leave it out. In our tests on six compounds, our DFT code and VASP differed by 0.01 eV per atom on average in the coupling's effect on the formation energy.", "The hull is built from a list of measured and predicted phases of these elements, in the same method. Most of those were relaxed by a learned potential and then loosely by DFT, which in a few left the potential's cell as it was.", "In our tests the cohesive energies of 22 transition metals missed by 0.4 eV per atom on average, and a compound carries its elements' errors in proportion.", "The states at the Fermi level are averaged over about 0.1 eV.", "A label such as Sn1 counts that element's sites, in the structure's order.", "The formation energy is relative to fcc Ag, grey Sn and trigonal Te.", "Our list of phases has no other structure of this formula, so none was compared."], "structure": {"cell": {"a": 7.622, "b": 13.204, "c": 7.609, "beta": 109.27}, "sites": [["Ag", "2a", 0, 0, 0], ["Sn", "2d", 0, 0.5, 0.5], ["Sn", "4g", 0, 0.3367, 0], ["Sn", "4h", 0, 0.1717, 0.5], ["Te", "4i", 0.2421, 0, 0.7558], ["Te", "8j", 0.2447, 0.1636, 0.2452]], "relaxed_in": "r²SCAN+rVV10", "before_relaxation": {"source": "a calculated one from the Alexandria database", "space_group": "C2/m", "cell": {"a": 7.709, "b": 13.365, "c": 7.697, "beta": 109.6}, "sites": [["Ag", "2a", 0, 0, 0], ["Sn", "2d", 0, 0.5, 0.5], ["Sn", "4g", 0, 0.3361, 0], ["Sn", "4h", 0, 0.1723, 0.5], ["Te", "4i", 0.2418, 0, 0.7541], ["Te", "8j", 0.2432, 0.1624, 0.2439]]}}, "values": {"formation_energy_eV_per_atom": -0.246, "energy_above_hull_meV_per_atom": 13, "cohesive_energy_eV_per_atom": 3.21, "band_gap_eV": 0.0, "states_at_fermi_level_per_eV_per_atom": 0.42, "unenhanced_sommerfeld_coefficient_mJ_per_K2_per_mol_of_atoms": 0.98, "density_g_per_cm3": 6.74, "volume_Å3_per_atom": 30.12, "magnetic_order": "none", "formation_energy_with_spin_orbit_eV_per_atom": -0.235, "band_gap_with_spin_orbit_eV": 0.0, "states_at_fermi_level_with_spin_orbit_per_eV_per_atom": 0.41, "dimensions_of_bonding": 3, "is_polar": false, "nearest_neighbours_Å": {"Ag–Te": 3.02, "Sn–Te": 3.09}, "neighbours": {"Ag": "6 Te (2 at 3.02 and 4 at 3.05 Å) [AgTe₆ octahedron]", "Sn1": "6 Te (4 at 3.12 and 2 at 3.19 Å) [SnTe₆ octahedron]", "Sn2": "6 Te (2 at 3.09, 2 at 3.11 and 2 at 3.14 Å) [SnTe₆ octahedron]", "Sn3": "6 Te (2 at 3.10, 2 at 3.13 and 2 at 3.16 Å) [SnTe₆ octahedron]", "Te1": "1 Ag at 3.02 Å and 5 Sn (2 at 3.09, 2 at 3.16 and 1 at 3.19 Å)", "Te2": "1 Ag at 3.05 Å and 5 Sn at 3.10 to 3.14 Å"}, "lowest_mixture_of_other_formulas": [{"formula": "SnTe", "space_group": "Fm-3m", "share_of_atoms": 0.667, "formation_energy_eV_per_atom": -0.283, "structure_is_from": "the Materials Project"}, {"formula": "AgSnTe2", "space_group": "R-3m", "share_of_atoms": 0.333, "formation_energy_eV_per_atom": -0.208, "structure_is_by_analogy": true}], "energy_above_that_mixture_meV_per_atom": 13}, "notes_on_the_results": {"notes": ["Through its 6 Te, Ag shares edges with 12 Sn, and corners with 6 Sn. Through their 6 Te, Sn1 and Sn3 each share edges with 2 Ag and 10 Sn, and corners with 2 Ag and 4 Sn (Sn–Te–Sn 176 to 177°). Through its 6 Te, Sn2 shares edges with 3 Ag and 9 Sn, and corners with 6 Sn (Sn–Te–Sn 176 to 177°).", "The relaxed crystal is itself among the listed phases, one from Alexandria.", "No lower state came from starting with parallel spins."], "on_the_method": {"known_error": "On compounds with a large volume per atom in our tests, it missed measured formation enthalpies by 0.06 eV per atom and volumes by 1.7% on average. Its competing phases and elements may have used any of our builds. Put on one zero, their energies agreed within 0.13 meV per atom in nine of ten, but about one magnetic run in fifty ended in another state."}}, "run_times": {"relaxation_and_ground_state": ["The learned potential PET-MAD, first guess at the structure, which DFT may not use (12 atoms): 15 s on 4 vCPUs (AMD EPYC).", "Our DFT code, r²SCAN+rVV10 single point (12 atoms, 3×3×3 k-mesh, spin-polarised): 21 s on 4 vCPUs (Intel Xeon).", "Our DFT code, r²SCAN+rVV10 single point, 4 runs (12 atoms): from 9 s (96 k-points, light settings) to 15 s (294 k-points) on 16 vCPUs (AMD EPYC), summing to 45 s.", "Our DFT code, r²SCAN+rVV10 relaxation (12 atoms, 5×5×5 k-mesh, 6 steps): 15 s on 16 vCPUs (AMD EPYC).", "Our DFT code, r²SCAN+rVV10 single point with band energies (12 atoms, 5×5×5 k-mesh, bands at 186 k-points): 23 s on 16 vCPUs (AMD EPYC).", "Our DFT code, r²SCAN+rVV10 single point with density of states (12 atoms, 4×4×4 k-mesh, 8×8×8 k-mesh for the density of states): 14 s on 16 vCPUs (Intel Xeon).", "Our DFT code, r²SCAN+rVV10+SOC single point with density of states (12 atoms, 4×4×4 k-mesh, 8×8×8 k-mesh for the density of states): 59 s on 16 vCPUs (AMD EPYC).", "Together these used 44 vCPU-minutes."]}}